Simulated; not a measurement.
{"formula": "C10H4ClNO2S2", "space_group": "Pnma", "property": "Bader charges", "method": {"name": "r²SCAN+rVV10, with Bader's analysis of the density", "program": "our DFT code", "known_error": "In our tests on over 100 crystals, our DFT code's and VASP's mean charges of an element differed by 0.01 e in the median, and by about 0.3 e at most, in perchlorates, where our DFT code's match a calculation with all the electrons."}, "notes": ["Sites are numbered by element in the order of the structure's list, and are given only where an element's atoms differ by 0.05 e or more.", "A Bader charge is not an oxidation state: in a salt it's usually smaller, and in an alloy it also counts how the atoms share the space.", "Our own script averages the atoms' charges, and gives any maximum of the density on a bond between two like atoms of a non-metal or metalloid to those atoms."], "caution": "The crystal's structure or ground state is in some doubt; see the notes after the results.", "values": {"mean_charges_e": {"C": 0.24, "H": 0.09, "O": -1.15, "N": -1.32, "S": 0.73, "Cl": -0.63}, "charges_of_unlike_sites_e": {"C1": -0.01, "C2": -0.01, "C3": -0.02, "C4": 0.01, "C5": 1.08, "C6": -0.3, "C7": 0.65, "C8": 1.03, "C9": 0.01, "C10": -0.01, "S1": 0.46, "S2": 1.0}, "mean_basin_volumes_Å3": {"C": 8.9, "H": 6.1, "O": 16.7, "N": 14.4, "S": 20.4, "Cl": 30.8}}, "structure": {"cell": {"a": 19.712, "b": 5.749, "c": 8.286}, "sites": [["C", "4c", 0.0074, 0.25, 0.0596], ["C", "4c", 0.0111, 0.25, 0.3962], ["C", "4c", 0.0692, 0.25, 0.1405], ["C", "4c", 0.0708, 0.25, 0.3083], ["C", "4c", 0.3174, 0.25, 0.1714], ["C", "4c", 0.3202, 0.25, 0.3488], ["C", "4c", 0.3819, 0.25, 0.4358], ["C", "4c", 0.3865, 0.25, 0.0851], ["C", "4c", 0.4469, 0.25, 0.3532], ["C", "4c", 0.4487, 0.25, 0.1832], ["H", "4c", 0.0059, 0.25, 0.9289], ["H", "4c", 0.012, 0.25, 0.527], ["H", "4c", 0.1158, 0.25, 0.0711], ["H", "4c", 0.1186, 0.25, 0.3724], ["O", "4c", 0.2644, 0.25, 0.0966], ["O", "4c", 0.3869, 0.25, 0.9383], ["N", "4c", 0.3772, 0.25, 0.5953], ["S", "4c", 0.2491, 0.25, 0.4589], ["S", "4c", 0.3028, 0.25, 0.6713], ["Cl", "4c", 0.148, 0.25, 0.7265]], "relaxed_in": "r²SCAN+rVV10", "starting_structure": "a measured one from the Crystallography Open Database"}, "ground_state": {"method": "r²SCAN+rVV10", "program": "our DFT code", "energy_above_hull_meV_per_atom": 330, "magnetic_order": "none"}, "notes_on_the_results": {"notes": ["The remaining notes are on the crystal's structure and ground state.", "In our tests on crystals of molecules, so narrow a gap in r²SCAN+rVV10 was typically 25 to 40% narrower than HSE06's, which may itself be too narrow."]}, "run_times": {"this_property": ["Our DFT code, r²SCAN+rVV10 single point with Bader charges (80 atoms, 48 k-points): 70 s on 16 vCPUs (Intel Xeon)."]}}